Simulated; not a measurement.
{"film": "amorphous Ga₂O₃", "defect": "an oxygen vacancy", "method": "Plane-wave PAW DFT in VASP 6.6.1, with the potentials In_d, Ga_d_GW, Zn, O and H, at 450 eV, in a periodic amorphous cell of about 72 metal atoms, made self-consistent at the one k-point (¼, ¼, ¼). Each run begins with a rough one in PBEsol, which in a charged cell gives a BRMIX warning, as it starts from neutral atoms. Every run is a single point at a structure that r²SCAN relaxed in our DFT code, in a cell that a learned potential had quenched. A defect's structure is a minimum from a search about one site. It needn't be the lowest there, nor its charge the stable one. The cell has one defect for about 100 O, and a uniform background cancels any charge. Its O are matched to the perfect film's by the least movement, which also names any vacant site, and a distance from the defect is from the nearest of that site and its H. The O K edge is the absorption of X-rays by one O's 1s electron, in the dipole approximation, as the mean of three polarisations. The cell is made self-consistent, without spin, with a whole 1s electron or half of one taken from that O and from the cell, in the meta-GGA r²SCAN or LAK. With that density held, the empty levels are found at four special k-points. A line's energy is its level, plus the cost in total energy of the whole hole in the same functional, plus one constant for each method, which puts crystalline ZnO's highest peak at 537.6 eV, the median of seven published spectra, which span 1.1 eV. Lines are Gaussians, 1 eV wide at half height, and there are no vibrations or excitations of a second electron. Everything is for 528 to 548 eV. The edge is where the cross-section first reaches 0.25 Mb, the mean energy is weighted by it, and a peak is a maximum that stands out by 3% of the highest. An initial-state shift is the depth of r²SCAN's 1s level with no hole, less the mean in the perfect cell. For that, the levels of the half of the atoms that lie furthest from the defect are aligned with the perfect cell's. The O is the hydroxyl's, or at a vacancy the one within 4 Å whose level the vacancy changes most, up or down. It's compared with the O at the same site of the perfect film. A film's spectrum would be the mean over all its O. In, Ga and Zn count as bonded to O within 2.65, 2.35 and 2.5 Å, and to H within 2.45, 2.2 and 2.25, and H to O within 1.3.", "film's_making": "The film is modelled by 8 cubic, periodic and stoichiometric cells of 180 atoms, with no surface and no hydrogen of their own. A learned potential cooled each from a melt, at 10 K/ps from 1,900 to 700 K, at no pressure. r²SCAN relaxed the cells to zero pressure, though a cube keeps a shear stress of about 1 GPa, and aged them: it put a vacancy (neutral, and +2) or a proton at each O, or a hydride beside each metal atom, relaxed, undid that and relaxed again, and kept any form that was over 0.04 eV lower with no O–O or metal–metal bond. A wider search can still find lower ones. A sputtered or ALD film isn't made so, and its structure may differ.", "known_errors": "At three sites in r²SCAN with a whole hole, a 3×3×3 mesh in place of the four k-points changed the cross-section by 1% on average, and moved the edge and peaks by at most 0.1 eV, though a faint peak can come or go. No larger cell was tried, and no second code has repeated a spectrum.", "lab_check": "Six measured peaks of crystalline β-Ga₂O₃, In₂O₃ and Mg(OH)₂ were compared with our nearest ones. On the scale that we had fixed beforehand, from the highest peaks of ZnO and MgO, r²SCAN's with a whole hole were 1.0 eV off on average, or 30% of the peaks' spacing, which misses our bar of 15%. That matched different peaks of MgO, so after seeing the spectra we set the scale here on ZnO alone. On it the miss is 0.5 eV (15%) with a whole hole in either functional, which is no fresh test. Half a hole does as well on the oxides, but gives no separate first peak in the hydroxide. The heights weren't checked, and we found no measured spectrum of a film like these or of a defect.", "series": "O K edges: oxygen vacancies in amorphous Ga₂O₃", "cell": {"name": "cell 2, site 103", "atoms_with_no_defect": "Ga72 O108", "side_Å": 12.88, "film's_density_g/cm³": 5.26}, "charge": "0", "metals_about_the_vacant_site_in_the_perfect_film": "Ga3", "atoms_within_4_Å_of_the_defect_or_described_below,_by_their_numbers_in_this_cell,_xyz_in_Å": "the vacant site: 0.00 0.00 0.00; Ga 44: -1.51 -0.16 -0.28; Ga 64: 0.88 -1.34 -0.14; O 78: 1.80 -0.22 1.19; Ga 1: 1.49 1.50 0.75; O 139: 1.72 -0.19 -1.87; O 177: 0.11 2.75 0.56; O 165: -2.37 1.63 -0.23; O 75: -2.41 -1.13 1.18; O 172: 0.33 -2.65 1.25; O 88: -1.01 0.90 2.79; O 80: -2.58 -0.56 -1.78; O 175: -0.85 1.47 -2.74; O 169: 0.64 -2.71 -1.73; O 101: 2.70 -2.08 -0.44; Ga 6: -1.50 -2.78 1.36; O 160: 2.78 1.98 -0.45; Ga 25: -1.08 2.63 2.03; Ga 62: 1.05 -0.31 -3.57; Ga 32: -2.05 2.58 -1.81; Ga 53: 3.37 0.58 -1.57; O 173: 2.21 1.92 2.43; Ga 23: -2.56 -0.25 2.86", "O": "atom 177", "is": "the most changed O within 4 Å", "neighbours_(and_how_many_O_each_metal_has)": "Ga at 1.87 Å (4 O), Ga at 1.90 Å (4 O), Ga at 1.92 Å (4 O)", "from_the_defect_Å": 2.81, "in_the_perfect_film": "Ga at 1.88 Å (4 O), Ga at 1.88 Å (4 O), Ga at 1.96 Å (5 O)", "moved_from_there_Å": 0.08, "initial-state_shift_in_r²SCAN_eV": 0.79, "of_which_the_change_from_the_perfect_film_eV": 0.46, "absorption_in_the_perfect_film": {"cross-section_in_Mb_at_every_0.5_eV_from_528_eV": {"r²SCAN, whole hole": "0.00 0.00 0.00 0.00 0.00 0.00 0.00 0.00 0.02 0.07 0.21 0.50 0.95 1.34 1.26 0.97 0.77 0.67 0.69 0.84 1.02 1.10 1.06 0.96 0.77 0.58 0.51 0.48 0.45 0.41 0.37 0.34 0.33 0.31 0.28 0.27 0.29 0.31 0.30 0.28 0.29", "r²SCAN, half a hole": "0.00 0.00 0.00 0.00 0.00 0.00 0.00 0.01 0.03 0.09 0.19 0.36 0.68 1.01 1.11 1.04 0.90 0.75 0.74 0.90 1.06 1.21 1.34 1.35 1.15 0.90 0.74 0.66 0.62 0.60 0.53 0.48 0.43 0.37 0.34 0.33 0.36 0.37 0.34 0.33 0.33", "LAK, whole hole": "0.00 0.00 0.00 0.00 0.00 0.00 0.00 0.00 0.02 0.07 0.23 0.51 0.96 1.30 1.19 0.91 0.74 0.66 0.69 0.84 0.96 1.04 1.02 0.93 0.75 0.56 0.48 0.46 0.44 0.41 0.37 0.34 0.33 0.32 0.29 0.27 0.28 0.30 0.30 0.28 0.29"}, "peaks_in_eV_(and_Mb)": {"r²SCAN, whole hole": "534.6 (1.37), 538.5 (1.10)", "r²SCAN, half a hole": "534.9 (1.11), 539.3 (1.37), 546.3 (0.37)", "LAK, whole hole": "534.6 (1.31), 538.7 (1.04)"}, "edge_eV": {"r²SCAN, whole hole": 533.08, "r²SCAN, half a hole": 533.22, "LAK, whole hole": 533.05}, "mean_energy_eV": {"r²SCAN, whole hole": 538.77, "r²SCAN, half a hole": 539.29, "LAK, whole hole": 538.77}}, "absorption_with_the_defect": {"cross-section_in_Mb_at_every_0.5_eV_from_528_eV": {"r²SCAN, whole hole": "0.00 0.00 0.00 0.00 0.00 0.00 0.00 0.00 0.01 0.04 0.15 0.44 1.03 1.57 1.46 1.04 0.80 0.72 0.74 0.80 0.86 0.96 0.98 0.89 0.76 0.56 0.39 0.33 0.30 0.27 0.27 0.29 0.33 0.35 0.35 0.35 0.34 0.35 0.39 0.37 0.35", "r²SCAN, half a hole": "0.00 0.00 0.00 0.00 0.00 0.00 0.00 0.00 0.01 0.05 0.16 0.34 0.68 1.15 1.36 1.22 0.99 0.82 0.81 0.93 1.06 1.17 1.23 1.24 1.14 0.84 0.59 0.46 0.39 0.36 0.35 0.38 0.40 0.41 0.42 0.41 0.41 0.44 0.42 0.39 0.40", "LAK, whole hole": "0.00 0.00 0.00 0.00 0.00 0.00 0.00 0.00 0.01 0.05 0.16 0.47 1.06 1.53 1.36 0.97 0.75 0.71 0.74 0.79 0.84 0.89 0.92 0.87 0.75 0.55 0.37 0.32 0.30 0.28 0.27 0.28 0.30 0.34 0.36 0.36 0.35 0.36 0.38 0.36 0.34"}, "peaks_in_eV_(and_Mb)": {"r²SCAN, whole hole": "534.6 (1.61), 538.8 (0.99)", "r²SCAN, half a hole": "535.0 (1.36), 539.5 (1.24), 546.6 (0.44)", "LAK, whole hole": "534.6 (1.55), 538.9 (0.92)"}, "edge_eV": {"r²SCAN, whole hole": 533.22, "r²SCAN, half a hole": 533.27, "LAK, whole hole": 533.19}, "mean_energy_eV": {"r²SCAN, whole hole": 538.75, "r²SCAN, half a hole": 539.18, "LAK, whole hole": 538.75}}, "change_from_the_perfect_film_eV": {"edge": {"r²SCAN, whole hole": 0.14, "r²SCAN, half a hole": 0.05, "LAK, whole hole": 0.14}, "mean energy": {"r²SCAN, whole hole": -0.02, "r²SCAN, half a hole": -0.11, "LAK, whole hole": -0.01}}, "run_times": ["r²SCAN ground state, with core levels and field gradients, in VASP, 2 runs (179 to 180 atoms): 594 to 929 s each on 16 vCPUs (AMD EPYC).", "r²SCAN single point with a core hole, and its absorption at that density, in VASP, 2 runs (179 to 180 atoms): 1,533 to 2,033 s each on 16 vCPUs (AMD EPYC, Intel Xeon).", "r²SCAN single point with half a core hole, and its absorption at that density, in VASP, 2 runs (179 to 180 atoms): 1,819 to 1,948 s each on 16 vCPUs (AMD EPYC).", "LAK single point with a core hole, and its absorption at that density, in VASP, 2 runs (179 to 180 atoms): 2,226 to 3,352 s each on 16 vCPUs (Intel Xeon).", "LAK ground state, with core levels and field gradients, in VASP, 2 runs (179 to 180 atoms): 704 to 1,126 s each on 16 vCPUs (AMD EPYC, Intel Xeon)."]}